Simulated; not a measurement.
{"formula": "TiRh3Zn2", "space_group": "P4/mmm", "property": "orbital make-up of the electronic states", "method": {"name": "r²SCAN, with Löwdin's projections of the states", "program": "our DFT code", "known_error": "In our tests on 61 crystals, our DFT code and VASP agreed within 0.05 eV on a centre and 1 point on a share nine times in ten, but another choice of orbitals often changes a share by 10 to 60% of itself, and typically moves a centre by 0.1 eV, or by 0.3 for an early metal's d and 0.7 for a metal's p."}, "notes": ["Our DFT code projects the states on free atoms' orbitals, made orthogonal by Löwdin's method, and our own script averages over energy, so counts and shares are approximate.", "A shell's centre is the mean energy of the middle 80% of its filled states, over all its element's atoms, and its marks are the means around their 10% and 90% points. Its count includes its share of the bonds, so a formally empty shell has one too.", "In our tests against measurement (in arXiv:1505.05245 and arXiv:2007.11150), r²SCAN put the d states of Zn and Cd 1.6 to 3.2 eV too high.", "Energies are from the Fermi level, and states are counted down to −12 eV, or −17 for Ti 3d and Zn 3d. A shell may have gaps between its marks, so its centre is a mean and needn't be a level. Weight in a distant band can pull a mark far out, and the centre too.", "Densities of states are of both spins, and are converged to about 5%, except beside narrow peaks and in dips. Those at the Fermi level are averaged over about 0.1 eV, so beside a steep edge they take in its tail.", "The rest of the states lies in shells that aren't named, such as most elements' outer s, or in no orbital, as between the atoms. Most metals' empty p shells aren't projected on, so their neighbours' counts and shares take in part of that weight."], "structure": {"cell": {"a": 3.051, "c": 8.849}, "sites": [["Ti", "1a", 0, 0, 0], ["Rh", "1d", 0.5, 0.5, 0.5], ["Rh", "2h", 0.5, 0.5, 0.1664], ["Zn", "2g", 0, 0, 0.34]], "relaxed_in": "r²SCAN", "starting_structure": "a calculated one from the Alexandria database"}, "values": {"filled_shells": {"Ti 3d": {"electrons_per_atom": 2.7, "centre_eV": -2.91, "lower_mark_eV": -4.7, "upper_mark_eV": -0.9}, "Rh 4d": {"electrons_per_atom": 8.6, "centre_eV": -2.63, "lower_mark_eV": -4.9, "upper_mark_eV": -1.0}, "Zn 3d": {"electrons_per_atom": 10.0, "centre_eV": -6.98, "lower_mark_eV": -7.3, "upper_mark_eV": -6.1}}, "states_at_the_fermi_level_per_eV_per_atom": 0.34, "mean_states_per_eV_per_atom_in_ranges_from_the_fermi_level": {"−1.5 to 0 eV": 0.8, "−0.3 to 0 eV": 0.4, "0 to 0.3 eV": 0.3, "0 to 1.5 eV": 0.6}, "shares_at_the_fermi_level_percent": {"Rh 4d": 56, "Ti 3d": 18, "Zn 3d": 1, "the rest": 25}, "states_at_the_fermi_level_per_eV_per_atom_of_its_element": {"Ti 3d": 0.36, "Rh 4d": 0.38, "Zn 3d": 0.013}}, "ground_state": {"method": "r²SCAN", "program": "our DFT code", "energy_above_hull_meV_per_atom": 41, "magnetic_order": "none"}, "notes_on_the_results": {"notes": ["Within 1.5 eV of the Fermi level the density of states, per eV and atom and averaged over about 0.1 eV, is highest (1.39) at −1.30 eV. Within 1.5 eV of the Fermi level it is lowest (0.27) at +0.55 eV.", "The remaining notes are on the crystal's structure and ground state.", "The crystal lies 41 meV per atom above another structure of this formula, one from Alexandria in space group Cmmm."]}, "run_times": {"this_property": ["Our DFT code, r²SCAN single point with density of states (6 atoms, 576 k-points, 3,528-point k-mesh for the density of states): 54 s on 4 vCPUs (Intel Xeon)."]}}